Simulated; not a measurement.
{"formula": "LaInO3", "space_group": "Pnma", "property": "relaxed structure and ground state", "method": {"name": "optB88-vdW", "program": "VASP 6.6.1", "in_general": "The crystal is relaxed with density functional theory in VASP, a plane-wave PAW code, using optB88-vdW, a nonlocal van der Waals functional, with spin. DFT starts from a learned potential's guess (PET-MAD or PET-OMat) where that lies near the starting structure, and from the starting structure too where the guess goes far. A few collinear magnetic orders are tried wherever a moment survives, and the relaxation keeps the starting symmetry unless such an order lowers it. All this is at 0 K, for perfectly ordered crystals, without zero-point energy, spin–orbit coupling or a Hubbard U. VASP gives the energies, forces and stresses, and our own optimiser moves the atoms and the cell, with the stress corrected for the finite cutoff."}, "values": {"volume_Å3_per_atom": 14.3, "density_g_per_cm3": 7.01, "formation_energy_eV_per_atom": -2.758, "band_gap_eV": 2.81, "least_direct_gap_eV": 2.81, "magnetic_order": "none"}, "structure": {"cell": {"a": 5.995, "b": 8.289, "c": 5.754}, "sites": [["La", "4c", 0.0557, 0.25, 0.4839], ["In", "4a", 0, 0, 0], ["O", "4c", 0.4517, 0.25, 0.6172], ["O", "8d", 0.1968, 0.5615, 0.6938]], "relaxed_in": "optB88-vdW", "starting_structure": "a measured one from the Crystallography Open Database", "before_relaxation": {"space_group": "Pnma", "cell": {"a": 5.94, "b": 8.216, "c": 5.723}, "sites": [["La", "4c", 0.0551, 0.25, 0.4831], ["In", "4a", 0, 0, 0], ["O", "4c", 0.471, 0.25, 0.615], ["O", "8d", 0.209, 0.5623, 0.692]]}}, "measured": ["Measured at 295 K: a = 5.940 Å, b = 8.216 Å and c = 5.723 Å (Park et al., Acta Crystallographica C, 2003; COD 2013696). The relaxed volume is 2.4% larger. In the measured cell, the relaxed fractional coordinates put every atom within 0.12 Å of its measured place."], "notes_on_the_results": {"notes": ["Relaxed LaInO₃: space group Pnma, 20 atoms in the primitive cell, 14.30 Å³ per atom, 7.01 g/cm³", "Neighbours: La has 8 O at 2.38 to 2.97 Å [1 more O at 3.51 Å]. In has 6 O (2 at 2.18, 2 at 2.19 and 2 at 2.20 Å) [InO₆ octahedron]. O1 has 2 In at 2.20 Å and 2 La at 2.38 and 2.49 Å. O2 has 2 In at 2.18 and 2.19 Å and 3 La (1 at 2.40, 1 at 2.73 and 1 at 2.97 Å). The shortest La–In distance is 3.38 Å.", "Formation energy: −2.758 eV per atom, from double hcp La (space group P6_3/mmc), tetragonal In (space group I4/mmm) and O₂ molecules.", "Magnetism: no moments survive from a start with parallel spins.", "Band gap (optB88-vdW): 2.81 eV, direct, at Γ."]}, "run_times": {"this_calculation": ["VASP, optB88-vdW single point, 2 runs (20 atoms): 1.9 min (24 k-points, spin-polarised, light settings) and 2.5 min (72 k-points) on 32 vCPUs.", "The learned potential PET-OMat, finite-difference Hessian to precondition DFT's relaxation (20 atoms): 8 s on 4 vCPUs (Intel Xeon).", "VASP, optB88-vdW relaxation (20 atoms, 24 k-points, 3 steps): 5.2 min on 32 vCPUs (Intel Xeon).", "VASP, optB88-vdW single point with band energies (20 atoms, 36 k-points, bands at 76 k-points): 6.9 min on 32 vCPUs (AMD EPYC).", "Together these used 8.9 vCPU-hours."]}}